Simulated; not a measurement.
{"formula": "Zr3Al3N", "space_group": "Fd-3m", "property": "Bader charges", "method": {"name": "r²SCAN, with Bader's analysis of the density", "program": "our DFT code", "known_error": "In our tests on over 100 crystals, our DFT code's and VASP's mean charges of an element differed by 0.01 e in the median, and by about 0.3 e at most, in perchlorates, where our DFT code's match a calculation with all the electrons."}, "notes": ["Sites are numbered by element in the order of the structure's list, and are given only where an element's atoms differ by 0.05 e or more.", "A Bader charge is not an oxidation state: in a salt it's usually smaller, and in an alloy it also counts how the atoms share the space.", "Our own script averages the atoms' charges, and gives any maximum of the density on a bond between two like atoms of a non-metal or metalloid to those atoms.", "Electrons between the atoms, as in an electride, count as an atom's unless the density has a maximum there."], "structure": {"origin_choice": 2, "cell": {"a": 12.261}, "sites": [["Zr", "48f", 0.4402, 0.125, 0.125], ["Al", "16c", 0, 0, 0], ["Al", "32e", 0.2094, 0.2094, 0.2094], ["N", "16d", 0.5, 0.5, 0.5]], "relaxed_in": "r²SCAN", "starting_structure": "a calculated one from the Alexandria database"}, "values": {"mean_charges_e": {"Zr": 1.28, "Al": -0.64, "N": -1.9}, "charges_of_unlike_sites_e": {"Al1": -0.5, "Al2": -0.72}, "mean_basin_volumes_Å3": {"Zr": 15.5, "Al": 18.9, "N": 12.2}}, "ground_state": {"method": "r²SCAN", "program": "our DFT code", "energy_above_hull_meV_per_atom": 38, "magnetic_order": "none"}, "run_times": {"this_property": ["Our DFT code, r²SCAN single point with Bader charges (28 atoms, 6×6×6 k-mesh): 26 s on 16 vCPUs (AMD EPYC)."]}}